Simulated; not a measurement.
{"film": "Mo", "face": "Mo(110)", "precursor": "MoOF4", "co_reactants": ["HCHO"], "about": "A calculated cycle of thermal atomic layer deposition (ALD), in growth on one face of the film itself, so it says nothing of nucleation on another material. Its values are calculated, and use a measurement only where they say so. The precursor and the process may never have been tried, and volatility wasn't calculated. * marks an adsorbed species, (g) a gas and (s) a solid. Formulas show which atoms are joined, and no multiple bonds.", "caveat": "In rev-vdW-DF2's tests of this slab with Cl, CO and an adatom, a finer k-mesh than the energies' moved an energy of adsorption by up to 0.03 eV (1.5%), a wider cell (where the site was the same) by 0.02 eV (0.8%), and more held layers by 0.02 eV (0.9%), where the percentages are of those energies' mean size.", "series": ["Thermal ALD on Mo(110) with HCHO, in which the metal's precursor changes", "Thermal ALD on Mo(110) from MoOF4, in which the co-reactant changes", "Thermal ALD from MoOF4 and HCHO, in which the film or its face changes"], "conditions": "MoOF4 at 10 Pa for 2 s, then HCHO at 100 Pa for 10 s, each followed by 5 s in vacuum.", "method": {"slab": "The slab was cut from the crystal at rev-vdW-DF2's lattice (a = 3.149 Å), and is 6.7 Å thick, with its lowest 50% of atoms held.", "dft": "Plane-wave PAW DFT in our DFT code. Each adsorbed fragment and each step was calculated alone on a slab about 11 to 14 Å wide. Learned potentials proposed poses and paths, and rev-vdW-DF2 gave the structures and the adsorbates' harmonic vibrations. r²SCAN+rVV10, optB88-vdW and RPBE are single points on those. optB88-vdW is close kin to rev-vdW-DF2, so their agreement shows little. RPBE has no dispersion, and can leave a molecule unbound on those structures, which acts as a false barrier to its landing, so its kinetics means little for bulky precursors.", "network": "The steps were listed by rule: the loss of each ligand, the scissions of small fragments, chosen transfers of H and of ligands, and the ways to volatile products. A step outside that list may be faster. A metal complex or silane that any of our cycles doses is taken only in the pose in which it lands, even where a step makes it on the face. Some have a form that is lower by 0.2 to about 2 eV, so such a step can be far too slow. No step here joins C* to C2*, which can matter. ", "rates": "Harmonic transition-state theory, on the adsorbates' own modes less a saddle's lowest, with those under 50 cm⁻¹ raised to that, and ideal gases with their full entropy. There's no tunnelling, and equivalent paths count once. Diffusion and a molecule's landing in its adsorbed state are assumed to have no barrier. An atom joins or leaves a solid, with no barrier, as a bare adatom. On a flat face a lone one usually lies well above the solid, so the last ligand may leave more easily at a real step or island. A metal atom can also do so with one of the face's O, as at a kink, and in a further run with one halogen. Either can give etching, which may or may not be real. Where DFT's layers of a compound film's own elements, or of Al or Zn, gather into islands, atoms also pass straight between those and the solids, which can speed etching as well as growth, though a step's values are a lone adatom's. Other atoms first have to leave theirs.", "simulation": "Our own mean-field rate equations, with 15 sites a nm² and nothing fitted to measurements, ran from the clean face for up to 100 cycles. Residues can go on building up for thousands, so even a growth that isn't marked as still changing may later fall, or stop. By-products never return, one with a metal, Si or B but no C or H leaves no faster than its vapour pressure in that functional allows (where it isn't also a reactant, and the calculated solids and 100 Pa of O2 can make it up; RPBE's is often many powers of ten above the others', and can give false etching), and the face keeps its structure. In a cycle, residues stay on top and block the face, and a solid that their chemical potentials favour is only noted. The precursor was also run by itself, on the steps that all its cycles on this face share, and once more with its metal's carbides, nitrides, oxides and phosphides free to grow and one atomic layer of the film within reach. Any carbon of its own can also become graphite, with no barrier, in a third such run, and in no other. In those three its own O, and its N except on a nitride, are crowded as its other fragments are. No other solid has a surface of its own, so the model can miss the growth of an oxide that ends a real window. The cycles ended sooner only where they repeated exactly, or were very slow to integrate. Any others are marked as still changing if their deposit varied by over 5% plus 0.005 atoms a nm² in the last 30, unless they swing. A swing's mean can depend on the time steps. Bare foreign adatoms that are under 1e-20 a site name no solid, unless the face also holds islands of them, or bare carbon chains.", "crowding": "A fragment's binding weakens as in DFT's layers of it, or of one with the same two or more atoms other than H, and steeply beyond the densest, which a small cell can make too sharp for a large ligand. Any other, and NH3, is raised by the layer's spreading pressure times its van der Waals footprint, and if it's volatile by at most its binding. Any attraction in DFT's layers is left out, unless single atoms gather into islands. A gas with a calculated vapour pressure counts as volatile above 1e-4 Pa, a sharp switch that can itself start or stop the growth. Only this cycle's own layers lend their curves, so another cycle on this face may crowd the same fragment differently. A molecule that may lie on top of the layer takes almost no room, so one that evaporates slowly can pile up past a layer. A metal complex's saddle is raised as its reactants are, and any other by the mean of its two sides. There are no hydrogen bonds between unlike species, so NH3 and H2O are hindered too much. In 5678 of our rev-vdW-DF2 calculations of a fragment or a saddle in a layer of another, made after this rule was chosen, the mean rise was 0.52 eV, and 0.80 eV by this rule, whose mean error was 0.50 eV (77% of the rises' mean size). 40% of those layers were of O, CO, Cl or F, and 75% on pure metals. A full layer can jam, since a step's products need their whole size in it, which can give a false lack of growth. Growth can be very sensitive to those sizes: making one residue 7% smaller cut one cycle's a hundredfold, and giving fragments that differ only in H their own sizes, in place of one, moved some onsets by over 200 K, in several functionals alike. The model also assumes that H crowds only H, that bare metal atoms crowd only each other, that a co-reactant's own O, N, halogen, Si, B, Al or Zn species crowd only each other (but for O beside a halide or oxide precursor), and that all the rest crowd each other. In DFT's layers those groups do crowd each other. The assumption stands in for a real layer's defects and for reactions on top of it, so the groups' amounts can add up to more than a real face holds. One further run has a single group."}, "checks_against_measurements": ["This model missed our pass mark against published processes (70% of each outcome right, and temperatures within 50 K, better than guessing their median and 75% in order). So did an earlier version, whose cases guided its changes. It ran at its own doses, on flat faces, and is fitted to no case, but wasn't built blind to any. Growth counted, self-limited or not, at any temperature that the paper tried, unless one foreign solid stayed favoured. The figures are rev-vdW-DF2's. Its new cases are too few for a pass. Of 6 processes that grew the metal, it grew it in 3, but all of those are just old cases with one more dose. In 6 that grew an oxide or a nitride, it grew no metal, but nothing else either. For 7 precursors, its temperatures of decomposition were a mean 219 K from the published ones (42% of the absolute temperature; +162 K with its sign), or 120 K (23%; +40 K) if their carbon can become graphite, against 85 K for guessing their median. Many of the published ones are only upper bounds, and one is disputed. On the old cases, which are no test of the changes, it grew the metal in 19 of the 24 that did (RPBE in 4, and rev-vdW-DF2 in 2 if every adsorbate crowds every other), and wrongly in 3 of the 11 that didn't. It was off by 78 K (16%; +58 K) in 18 lowest reported temperatures of growth, against 47 K for guessing, and by 267 K (50%; +255 K) in 8 of decomposition, or 126 K (24%; +37 K) with graphite, against 86 K. Temperatures outside 50 to 650 °C count as those ends, and without graphite 9 of the 15 precursors didn't decompose below 650 °C. Most of the processes that grew the metal burn the ligands of Ru, Rh or Ir, and none confirms the model's growth from a chloride, or of a silicide or an aluminide.", "Against the tabulated enthalpies of 26 whole reactions of 12 precursors (halides, carbonyls and RuO₄), for each molecule of precursor, the mean absolute error was 1.57 eV (47% of the mean size) in rev-vdW-DF2, 1.59 (47%) in r²SCAN+rVV10, 1.94 (57%) in optB88-vdW and 1.76 (52%) in RPBE. Every one was too far uphill in every method, so the methods' spread doesn't show this error. VASP repeated three of them in all but RPBE, and was a further 0.05 to 0.36 eV uphill (2% to 13% of the error). In rev-vdW-DF2, 93 differences between them of over 0.3 eV (5.1 on average) were 15% off, and 95% had the right sign. So rev-vdW-DF2 missed our pass mark (0.5 eV and 15%). For 3 that burn two precursors' ligands, the mean absolute error was 5.53 eV (8.9% of the mean size) in rev-vdW-DF2, 4.46 (7.1%) in r²SCAN+rVV10, 5.67 (9.1%) in optB88-vdW and 4.88 (7.8%) in RPBE. So rev-vdW-DF2 missed our pass mark (the same).", "Against 15 barriers of small molecules on Ru, Rh, Ir and NiAl, derived from measurements (three are those of functionals that match molecular beams, one of them RPBE), the mean absolute error was 0.41 eV (46% of the mean size) in rev-vdW-DF2, 0.50 (55%) in r²SCAN+rVV10, 0.35 (39%) in optB88-vdW and 0.16 (18%) in RPBE. On average rev-vdW-DF2 put the 7 from the gas 0.56 eV (77%) too low, the 5 splittings on the surface 0.29 eV (31%) too low and the 3 recombinations 0.28 eV (22%) too high. In rev-vdW-DF2, 29 differences between them of over 0.2 eV (0.87 on average) were 58% off, and 86% had the right sign. So rev-vdW-DF2 missed our pass mark (0.2 eV and 25%, with differences under 50% off and 85% right in sign). RPBE met it. Trends between faces are barely tested. No measured case had a halogen, a precursor or a large ligand, or was on Mo or a silicide.", "Against 9 binding energies of H, O and small molecules on Ru, Rh and Ir, derived from measurements, the mean absolute error was 0.33 eV (29% of the mean size) in rev-vdW-DF2, 0.49 (43%) in r²SCAN+rVV10, 0.33 (29%) in optB88-vdW and 0.29 (25%) in RPBE. In rev-vdW-DF2, all of them were too strong. RPBE's error is mostly that of NH₃ and two alkanes, which it binds too weakly or not at all. In rev-vdW-DF2, 7 differences between them of over 0.2 eV (0.61 on average) were 25% off, and 100% had the right sign. So rev-vdW-DF2 missed our pass mark (0.2 eV and 25%, with differences under 50% off and 85% right in sign). Trends between faces are barely tested. No measured case had a halogen, a precursor or a large ligand, or was on Mo or a compound."], "this_network": {"fragments": 64, "steps": {"with a saddle": 113, "with no saddle on their lowest proposed path": 2, "with an estimated top": 3, "dropped, since a fragment of theirs falls apart by itself": 1}, "layers": 11}, "how_steps_are_given": "Each functional's list is the reaction energy and the barrier (electronic, in eV), and log10 of the rate constant per second at 200, 300 and 400 °C. All are for the bare face, and count from reactants that lie apart, so crowding changes them. A rate is the constant times each reactant's coverage, and a landing's is for one site at its dose's pressure. The bonds and the prefactor are rev-vdW-DF2's, and the prefactor goes with the electronic barrier at 300 °C. The lists of fastest steps rank only scissions, chosen transfers and desorption, and not additions or most other reverse steps, which may be faster.", "cycle": {"simulation": "rev-vdW-DF2's at 400 °C", "outcome": "no growth of Mo, with solid MoO2 favoured", "route": "A closed route for one unit of film, which doesn't run at any useful rate. It's pieced together from the commonest steps in any of that simulation's cycles, with a preference for taking up a co-reactant and for ordinary by-products.", "net": {"reaction": "MoOF4(g) + 2 HCHO(g) → Mo(s) + CO2(g) + CO(g) + 4 HF(g)", "electronic energy, and free energy at 200, 300 and 400 °C with each gas at 1 bar, in eV": {"rev-vdW-DF2": [1.31, -0.56, -0.94, -1.33], "r²SCAN+rVV10": [1.42, -0.45, -0.83, -1.22], "optB88-vdW": [1.63, -0.25, -0.63, -1.01], "RPBE": [1.26, -0.61, -0.99, -1.38]}, "agreement": "The functionals agree on the sign at 300 °C, where they differ by up to 0.36 eV, or 42% of its mean size.", "by_other_methods": {"about": "Enthalpy at 298 K, partly from measurement. The gases and the solid's free atoms are in each method, in Gaussians, with rev-vdW-DF2's vibrations. The atoms condense by their elements' measured enthalpies of sublimation (CRC Handbook, 2000), and a compound forms from its elements in rev-vdW-DF2. It has no spin–orbit coupling, whose lowering of a heavy atom would put deposition further downhill. No rate or simulation uses it. Against the tabulated enthalpies of 12 reductions of gaseous halides and oxides by H₂, the mean absolute error was 0.46 eV (20% of the mean size) in ωB97M-V, 0.55 (23%) in ωB97M(2) and 0.35 (15%) in CCSD(T). So ωB97M-V missed our pass mark (0.5 eV and 15%). On the 26 reactions by which the slabs' methods were checked, the mean absolute error was 0.72 eV (21% of the mean size) in ωB97M-V, 0.85 (25%) in ωB97M(2) and 0.32 (9.4%) in CCSD(T). On the 3 that burn ligands, the mean absolute error was 1.68 eV (2.7% of the mean size) in ωB97M-V, 1.68 (2.7%) in ωB97M(2) and 0.32 (2.1%) in CCSD(T) (on the 1 that gave a value). No scored case had Rh or Ir.", "enthalpy_at_25_°C_eV": {"CCSD(T)": -0.92, "ωB97M-V": -0.81, "ωB97M(2)": -0.29}}}, "doses": [{"dose": "MoOF4", "sum": "MoOF4(g) → Mo(s) + 4 F* + O*", "steps": [{"step": "MoOF4(g) → MoOF4*", "rev-vdW-DF2": [-3.61, 0.0, 3.8, 3.7, 3.7], "r²SCAN+rVV10": [-4.19, 0.0, 3.8, 3.7, 3.7], "optB88-vdW": [-3.7, 0.0, 3.8, 3.7, 3.7], "RPBE": [-2.01, 0.0, 3.8, 3.7, 3.7]}, {"step": "MoOF4* → MoOF3* + F*, with no saddle by assumption", "note": "Many starts of MoOF4* fell apart as they relaxed on the learned potential PET-MAD, so the simulation lets it split and rejoin with no saddle, beside any path that has one. DFT didn't test that.", "reaction_energy_eV": {"rev-vdW-DF2": -0.59, "r²SCAN+rVV10": -0.57, "optB88-vdW": -0.61, "RPBE": -0.79}}, {"step": "MoOF3* → MoOF2* + F*", "rev-vdW-DF2": [-0.16, 0.44, 8.0, 8.8, 9.4], "r²SCAN+rVV10": [-0.23, 0.38, 8.7, 9.4, 9.9], "optB88-vdW": [-0.16, 0.41, 8.3, 9.1, 9.6], "RPBE": [0.0, 0.64, 5.9, 7.0, 7.9], "bonds_at_the_saddle": "Mo–F 2.38 Å", "log10_prefactor": 12.7}, {"step": "MoOF2* → MoOF* + F*", "rev-vdW-DF2": [-0.32, 0.49, 7.6, 8.5, 9.1], "r²SCAN+rVV10": [-0.36, 0.48, 7.7, 8.6, 9.2], "optB88-vdW": [-0.32, 0.47, 7.8, 8.6, 9.2], "RPBE": [-0.27, 0.53, 7.1, 8.1, 8.8], "bonds_at_the_saddle": "Mo–F 2.51 Å", "log10_prefactor": 12.8}, {"step": "MoOF* → MoF* + O*", "rev-vdW-DF2": [-0.1, 0.67, 5.5, 6.8, 7.6], "r²SCAN+rVV10": [-0.15, 0.67, 5.6, 6.8, 7.7], "optB88-vdW": [-0.11, 0.65, 5.8, 7.0, 7.9], "RPBE": [-0.21, 0.56, 6.7, 7.7, 8.5], "bonds_at_the_saddle": "Mo–O 3.62 Å", "log10_prefactor": 12.7}, {"step": "MoF* → Mo* + F*", "rev-vdW-DF2": [0.16, 0.58, 6.5, 7.6, 8.3], "r²SCAN+rVV10": [0.12, 0.62, 6.1, 7.2, 8.0], "optB88-vdW": [0.13, 0.55, 6.8, 7.8, 8.5], "RPBE": [0.41, 0.72, 5.0, 6.3, 7.3], "bonds_at_the_saddle": "Mo–F 2.80 Å", "log10_prefactor": 12.7}, {"step": "Mo* → Mo(s)", "reaction_energy_eV": {"rev-vdW-DF2": -1.12, "r²SCAN+rVV10": -1.18, "optB88-vdW": -1.03, "RPBE": -0.99}}]}, {"dose": "HCHO", "sum": "2 HCHO(g) + 4 F* + O* → CO2(g) + CO(g) + 4 HF(g)", "steps": [{"step": "HCHO(g) → HCHO*", "times": "2", "rev-vdW-DF2": [-2.39, 0.0, 5.2, 5.1, 5.1], "r²SCAN+rVV10": [-2.68, 0.0, 5.2, 5.1, 5.1], "optB88-vdW": [-2.33, 0.0, 5.2, 5.1, 5.1], "RPBE": [-1.57, 0.0, 5.2, 5.1, 5.1]}, {"step": "HCHO* → HCO* + H*", "times": "2", "rev-vdW-DF2": [-0.46, 0.41, 9.9, 10.5, 10.9], "r²SCAN+rVV10": [-0.49, 0.43, 9.7, 10.3, 10.8], "optB88-vdW": [-0.44, 0.43, 9.6, 10.3, 10.7], "RPBE": [-0.42, 0.42, 9.8, 10.4, 10.8], "bonds_at_the_saddle": "C–H 1.62 Å", "log10_prefactor": 14.1}, {"step": "HCO* → CO* + H*", "times": "2", "rev-vdW-DF2": [-0.12, 0.67, 7.5, 8.6, 9.4], "r²SCAN+rVV10": [-0.16, 0.69, 7.3, 8.4, 9.2], "optB88-vdW": [-0.1, 0.7, 7.2, 8.3, 9.2], "RPBE": [-0.27, 0.53, 9.0, 9.8, 10.4], "bonds_at_the_saddle": "C–H 1.42 Å", "log10_prefactor": 14.5}, {"step": "CO* + O* → CO2*", "rev-vdW-DF2": [1.47, 1.74, -5.9, -2.7, -0.4], "r²SCAN+rVV10": [1.56, 1.86, -7.2, -3.8, -1.3], "optB88-vdW": [1.51, 1.76, -6.1, -2.8, -0.5], "RPBE": [1.58, 1.77, -6.2, -2.9, -0.6], "bonds_at_the_saddle": "C–O 1.66 Å", "log10_prefactor": 12.6}, {"step": "CO2* → CO2(g)", "rev-vdW-DF2": [1.55, 1.55, 0.1, 3.0, 5.0], "r²SCAN+rVV10": [1.77, 1.77, -2.2, 1.0, 3.3], "optB88-vdW": [1.54, 1.54, 0.2, 3.1, 5.1], "RPBE": [0.58, 0.58, 10.5, 11.6, 12.3], "log10_prefactor": 16.7}, {"step": "CO* → CO(g)", "rev-vdW-DF2": [1.97, 1.97, -4.7, -1.1, 1.4], "r²SCAN+rVV10": [2.17, 2.17, -6.7, -2.8, -0.1], "optB88-vdW": [1.91, 1.91, -4.0, -0.5, 1.8], "RPBE": [1.45, 1.45, 0.9, 3.5, 5.3], "log10_prefactor": 16.2}, {"step": "F* + H* → HF*", "times": "4", "rev-vdW-DF2": [1.68, 1.78, -4.8, -1.6, 0.7], "r²SCAN+rVV10": [1.88, 1.99, -7.1, -3.4, -0.9], "optB88-vdW": [1.73, 1.84, -5.5, -2.2, 0.2], "RPBE": [1.46, 1.62, -3.2, -0.2, 1.9], "bonds_at_the_saddle": "F–H 1.16 Å", "log10_prefactor": 14.1}, {"step": "HF* → HF(g)", "times": "4", "rev-vdW-DF2": [0.32, 0.32, 10.9, 11.4, 11.7], "r²SCAN+rVV10": [0.41, 0.41, 9.9, 10.6, 11.0], "optB88-vdW": [0.32, 0.32, 10.8, 11.3, 11.6], "RPBE": [0.05, 0.05, 13.0, 13.1, 13.1], "log10_prefactor": 14.2}]}]}, "competing_reactions": {"fastest_steps_of_each_reactant_and_ligand": {"MoOF4*": [{"step": "MoOF4* → MoOF3* + F*, with no saddle by assumption", "values": "as above"}, {"step": "MoOF4* → MoF4* + O*", "rev-vdW-DF2": [-0.93, 0.13, 11.3, 11.6, 11.8], "r²SCAN+rVV10": [-0.98, 0.12, 11.4, 11.6, 11.8], "optB88-vdW": [-0.93, 0.12, 11.5, 11.7, 11.8], "RPBE": [-0.93, 0.1, 11.7, 11.9, 12.0], "bonds_at_the_saddle": "Mo–O 2.60 Å", "log10_prefactor": 12.7}, {"step": "MoOF4* → MoOF3* + F*", "rev-vdW-DF2": [-0.59, 0.18, 10.6, 10.9, 11.2], "r²SCAN+rVV10": [-0.57, 0.09, 11.5, 11.7, 11.8], "optB88-vdW": [-0.61, 0.17, 10.7, 11.0, 11.2], "RPBE": [-0.79, 0.37, 8.5, 9.2, 9.7], "bonds_at_the_saddle": "Mo–F 2.42 Å", "log10_prefactor": 12.5}, {"step": "MoOF4* → MoOF4(g)", "rev-vdW-DF2": [3.61, 3.61, -20.1, -13.5, -8.9], "r²SCAN+rVV10": [4.19, 4.19, -26.3, -18.6, -13.3], "optB88-vdW": [3.7, 3.7, -21.1, -14.4, -9.7], "RPBE": [2.01, 2.01, -3.1, 0.5, 3.0], "log10_prefactor": 18.2}], "HCHO*": [{"step": "HCHO* → HCO* + H*", "values": "as above"}, {"step": "HCHO* → CH2* + O*", "rev-vdW-DF2": [-1.52, 0.41, 9.3, 10.0, 10.5], "r²SCAN+rVV10": [-1.65, 0.47, 8.7, 9.5, 10.1], "optB88-vdW": [-1.54, 0.39, 9.5, 10.1, 10.6], "RPBE": [-1.5, 0.42, 9.1, 9.9, 10.4], "bonds_at_the_saddle": "C–O 1.90 Å", "log10_prefactor": 13.6}, {"step": "HCHO* → HCHO(g)", "rev-vdW-DF2": [2.39, 2.39, -7.8, -3.4, -0.4], "r²SCAN+rVV10": [2.68, 2.68, -10.8, -5.9, -2.5], "optB88-vdW": [2.33, 2.33, -7.1, -2.9, 0.0], "RPBE": [1.57, 1.57, 1.0, 3.8, 5.8], "log10_prefactor": 17.6}]}, "the_precursor_alone": {"about": "One dose and purge of the precursor on the clean face at 400 °C, in rev-vdW-DF2's simulation.", "gases_given_off_less_taken_up_per_nm2": {"MoOF4(g)": -6.8, "MoF5(g)": 2.8, "MoO2F2(g)": 0.8, "MoOF3(g)": 0.39, "MoF4(g)": 0.15}, "left_on_each_nm2": {"F*": 9.5, "O*": 4.8}, "doubt": "For its gases to leave at 400 °C, the model's crowding has to weaken their binding: MoF5's by at least 1.3 eV, MoO2F2's by at least 1.5 eV and MoOF3's by at least 1.5 eV. On a real face they may stay, or react in another way.", "one_of_its_routes": "MoOF4(g) → 1/5 Mo(s) + 4/5 MoF5(g) + O*", "steps": [{"step": "MoOF4(g) → MoOF4*", "values": "as above"}, {"step": "MoOF4* → MoF4* + O*", "times": "4/5", "values": "as above"}, {"step": "MoOF4* → MoOF3* + F*, with no saddle by assumption", "times": "1/5", "values": "as above"}, {"step": "MoOF3* → MoF3* + O*", "times": "1/5", "rev-vdW-DF2": [-0.43, 0.38, 8.9, 9.6, 10.1], "r²SCAN+rVV10": [-0.48, 0.34, 9.3, 9.9, 10.3], "optB88-vdW": [-0.42, 0.37, 9.0, 9.6, 10.1], "RPBE": [-0.37, 0.45, 8.1, 8.9, 9.5], "bonds_at_the_saddle": "Mo–O 2.86 Å", "log10_prefactor": 12.9}, {"step": "MoF3* → MoF2* + F*", "times": "1/5", "rev-vdW-DF2": [-0.44, 0.35, 9.0, 9.7, 10.1], "r²SCAN+rVV10": [-0.51, 0.34, 9.2, 9.8, 10.2], "optB88-vdW": [-0.47, 0.33, 9.2, 9.8, 10.3], "RPBE": [-0.25, 0.53, 7.1, 8.1, 8.8], "bonds_at_the_saddle": "Mo–F 2.26 Å", "log10_prefactor": 12.8}, {"step": "MoF2* → MoF* + F*", "times": "1/5", "rev-vdW-DF2": [0.3, 0.93, 4.0, 5.7, 6.9], "r²SCAN+rVV10": [0.25, 0.94, 3.9, 5.6, 6.8], "optB88-vdW": [0.3, 0.93, 4.0, 5.7, 7.0], "RPBE": [0.15, 0.79, 5.5, 6.9, 8.0], "bonds_at_the_saddle": "Mo–F 2.29 Å", "log10_prefactor": 13.9}, {"step": "MoF* → Mo* + F*", "times": "1/5", "values": "as above"}, {"step": "MoF4* + F* → MoF5*, with no saddle by assumption", "times": "4/5", "note": "Many starts of MoF5* fell apart as they relaxed on the learned potential PET-MAD, so the simulation lets it split and rejoin with no saddle, beside any path that has one. DFT didn't test that.", "reaction_energy_eV": {"rev-vdW-DF2": 0.63, "r²SCAN+rVV10": 0.6, "optB88-vdW": 0.64, "RPBE": 0.44}}, {"step": "MoF5* → MoF5(g)", "times": "4/5", "rev-vdW-DF2": [4.0, 4.0, -23.3, -16.0, -11.0], "r²SCAN+rVV10": [4.52, 4.52, -28.8, -20.6, -14.8], "optB88-vdW": [4.08, 4.08, -24.1, -16.7, -11.6], "RPBE": [2.62, 2.62, -8.6, -3.9, -0.6], "log10_prefactor": 19.2}, {"step": "Mo* → Mo(s)", "times": "1/5", "values": "as above"}]}, "by_thermodynamics": {"about": "Each reactant's most favourable overall reaction by itself or with the film, whatever its rate, among the calculated solids and this network's gases, by rev-vdW-DF2's free energy at 300 °C.", "MoOF4": "none", "HCHO": {"reaction": "5/2 Mo(s) + HCHO(g) → Mo2C(s) + 1/2 MoO2(s) + H2(g)", "electronic energy, and free energy at 200, 300 and 400 °C with each gas at 1 bar, in eV": {"rev-vdW-DF2": [-2.58, -2.44, -2.37, -2.32], "r²SCAN+rVV10": [-2.65, -2.51, -2.45, -2.39], "optB88-vdW": [-2.64, -2.5, -2.44, -2.39], "RPBE": [-1.71, -1.57, -1.51, -1.46]}, "agreement": "The functionals agree on the sign at 300 °C, where they differ by up to 0.94 eV, or 43% of its mean size."}}, "decomposition_in_the_gas": {"method": "Single points in Gaussian bases in our DFT code, on PBE0-D3(BJ) structures, for the single steps that a search with the learned potential OrbMol-v2 found likeliest. Saddles have transition-state theory's rates, and bonds that break without one a ceiling, from rejoining at every collision. The rates are for 10 Pa of the vapour in 100 Pa of N2, and are forward ones alone, so less is lost where the products rejoin. Surfaces, chains and routes of several steps aren't counted, and can be far faster. Against 5 measured rates of silanes' and aluminium alkyls' eliminations at high pressure, the rates were off by a mean factor of 18.1 in ωB97M-V, 19.8 in PBE0-D3(BJ) and 86.0 in r²SCAN-D4. As free-energy barriers, in ωB97M-V, 8 differences between them of over 0.2 eV (0.68 on average) were 29% off, and 100% had the right sign. So ωB97M-V missed our pass mark (tenfold, with differences under 50% off and 85% right in sign). No transition metal's rate was checked, nor the slowing at low pressure. These rates aren't in the simulation.", "MoOF4": {"fastest_at_400_°C": "MoOF4 → MoOF3 + F", "log10 of a ceiling on the calculated channels' forward rate per second at 200, 300 and 400 °C": {"ωB97M-V": [-27.2, -19.4, -14.2], "PBE0-D3(BJ)": [-27.4, -19.6, -14.3], "r²SCAN-D4": [-32.3, -23.6, -17.5], "ωB97M(2)": [-28.7, -20.7, -15.2], "CCSD(T)": [-27.8, -19.9, -14.6]}}, "HCHO": {"fastest_at_400_°C": "HCHO → CO + H2", "log10 of the calculated channels' forward rate per second at 200, 300 and 400 °C": {"ωB97M-V": [-27.2, -20.6, -16.0], "PBE0-D3(BJ)": [-26.6, -20.1, -15.5], "r²SCAN-D4": [-25.1, -18.9, -14.5], "ωB97M(2)": [-28.1, -21.3, -16.5], "CCSD(T)": [-27.1, -20.5, -15.9]}}}}, "simulated_growth": {"about": "Simulated every 25 °C. Growth is the metal's atoms a nm² in the last cycle, and counts from 0.15. It's unlimited, as in chemical vapour deposition, if it's over 30 or if a dose of the precursor by itself still deposits over a quarter as much after 200 to 1,900 s of it, on the shared steps, which lack any traps or routes that this cycle's add. That deposit may then still be changing, by tenfold or more. What one reactant deposits otherwise is named at about that share, and etching is a net loss of the metal. Such rates assume an endless supply of gas. Self-limited growth needn't be saturated, since the cycle may clear the residues that stop a reactant by itself. A window is where growth is self-limited, the metal's share of the deposit is within 9 at.% of the film's, the precursor doesn't go on depositing with its residues, and no foreign solid is named. One is named only if it's favoured at the end of every dose (in unlimited growth, of the precursor's), among the elements and the incomplete set of compounds, nearly all binary, that were calculated. The face also has to hold over one atom a nm² of each of its foreign elements, even if only in whole ligands, so a solid may be favoured within a window too. Of several, the one that gains most for each of its atoms is named, though another may be more stable. All four functionals put every checked deposition from a halide, a carbonyl or RuO4 too far uphill, by about half of its enthalpy's mean size, so a lack of growth, or etching, may be false even where they agree.", "doubt": "Near or below the simulated amounts of O*, DFT's layers rebuild the face or react, so their saturation is unsure, and a real face may go on reacting.", "rev-vdW-DF2": {"outcomes": {"50 to 200 °C": "no growth of Mo, with solid C favoured", "225 to 650 °C": "no growth of Mo, with solid MoO2 favoured"}, "°C": [100, 150, 200, 250, 300, 350, 400], "Mo in a cycle": [0, 0, 0, 0, 0, 0, 0], "Mo from the precursor alone": [0, 0, 0, 0, 0, 0, 0], "at_400_°C_where_the_cycles_give_no_growth": {"left_on_each_nm2": {"O*": 14}}}, "r²SCAN+rVV10": {"outcomes": {"50 °C": "no growth of Mo, with solid MoF3 favoured", "75 to 100 °C": "no growth of Mo, with solid C favoured", "125 to 150 °C": "no growth of Mo, with solid MoF3 favoured", "175 to 650 °C": "no growth of Mo, with solid MoO2 favoured"}, "°C": [100, 150, 200, 250, 300, 350, 400], "Mo in a cycle": [0, 0, 0, 0, 0, 0, 0], "Mo from the precursor alone": [0, 0, 0, 0, 0, 0, 0], "at_400_°C_where_the_cycles_give_no_growth": {"left_on_each_nm2": {"O*": 14}}}, "optB88-vdW": {"outcomes": {"50 to 125 °C": "no growth of Mo, with solid C favoured", "150 °C": "no growth of Mo, with solid MoO2 favoured", "175 to 200 °C": "no growth of Mo, with solid C favoured", "225 to 650 °C": "no growth of Mo, with solid MoO2 favoured"}, "°C": [100, 150, 200, 250, 300, 350, 400], "Mo in a cycle": [0, 0, 0, 0, 0, 0, 0], "Mo from the precursor alone": [0, 0, 0, 0, 0, 0, 0], "at_400_°C_where_the_cycles_give_no_growth": {"left_on_each_nm2": {"O*": 14}}}, "RPBE": {"outcomes": {"50 to 175 °C": "no growth of Mo", "200 to 475 °C": "no growth of Mo, with solid C favoured", "500 to 575 °C": "etching, with solid C favoured", "600 °C": "etching, with solid Mo2C favoured", "625 to 650 °C": "etching"}, "°C": [100, 150, 200, 250, 300, 350, 400], "Mo in a cycle": [0, 0, 0, 0, 0, 0, 0], "Mo from the precursor alone": [0, 0, 0, 0, 0, 0, 0], "still_changing_in_the_last_cycle": "425 °C", "at_400_°C_where_the_cycles_give_no_growth": {"left_on_each_nm2": {"O*": 8.4, "C2*": 2.6, "C*": 0.46}}}, "rev-vdW-DF2, if every adsorbate crowds every other": {"50 to 125 °C": "no growth of Mo, with solid C favoured", "150 to 650 °C": "no growth of Mo, with solid MoO2 favoured"}, "rev-vdW-DF2, if a metal atom can join or leave the film with one halogen, as at a kink": {"50 to 200 °C": "no growth of Mo, with solid C favoured", "225 to 650 °C": "no growth of Mo, with solid MoO2 favoured"}}, "one_simulated_cycle": {"about": "Cycle 100 of rev-vdW-DF2's simulation at 400 °C, on each nm². Only the largest amounts are given.", "doses": [{"dose": "MoOF4", "gases_given_off_less_taken_up": {}, "left_after_its_purge": {"O*": 14}}, {"dose": "HCHO", "gases_given_off_less_taken_up": {"HCHO(g)": -560, "H2(g)": 560, "CO(g)": 560}, "left_after_its_purge": {"O*": 14}}]}, "simulated_window_up_to_400_°C": {"rev-vdW-DF2": "none", "r²SCAN+rVV10": "none", "optB88-vdW": "none", "RPBE": "none", "agreement": "No functional has one.", "rev-vdW-DF2, if every adsorbate crowds every other": "none", "rev-vdW-DF2, if a metal atom can join or leave the film with one halogen, as at a kink": "none"}}